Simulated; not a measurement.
{"formula": "K5TeO6", "space_group": "C2/m", "property": "band gap", "method": {"name": "HSE06, without phonons or spin–orbit coupling", "program": "dft", "known_error": "We have no test on such magnets, and in our tests on 44 magnetic insulators of 3d metals HSE06 missed the measured gap by 0.7 eV on average."}, "notes": ["The least direct gap is taken within one spin.", "HSE06 with spin–orbit coupling isn't set up here for magnets.", "Spin–orbit coupling, which is left out, may change this gap.", "Coordinates of k are in the reciprocal axes of the conventional cell.", "The remaining notes are on the crystal's structure and ground state.", "Without a U, r²SCAN can turn an insulating oxide or halide with moments into a metal.", "r²SCAN can give a metal moments that are too large, or that the real one lacks, and can choose the wrong order."], "caution": "The crystal's structure or ground state is in some doubt; see the notes after the results.", "values": {"band_gap_eV": 0.68, "gap_type": "indirect, but nearly direct", "valence_top_at": "zone-boundary point k = (0, 1, 0)", "conduction_bottom_at": "Γ", "least_direct_gap_eV": 0.69, "least_direct_gap_at": "zone-boundary point k = (0, 1, 0)", "band_gap_with_spin_orbit_eV": null, "sizes_of_the_largest_moments_within_atomic_spheres_μB": {"O": 0.26}}, "structure": {"cell": {"a": 6.485, "b": 11.028, "c": 6.272, "beta": 111.16}, "sites": [["K", "2a", 0, 0, 0], ["K", "4g", 0, 0.3279, 0], ["K", "4h", 0, 0.1662, 0.5], ["Te", "2d", 0, 0.5, 0.5], ["O", "4i", 0.3205, 0, 0.6902], ["O", "8j", 0.1887, 0.3749, 0.6951]], "relaxed_in": "r²SCAN", "starting_structure": "a calculated one from the Alexandria database"}, "ground_state": {"method": "r²SCAN", "program": "dft", "energy_above_hull_meV_per_atom": 41, "band_gap_eV": 0.0, "band_gap_with_spin_orbit_eV": 0.0, "magnetic_order": "ferromagnetic", "kind_of_order_is_decided_in_this_method": false}, "notes_on_the_results": {"notes": ["Both edges belong to the minority spin.", "The structure was relaxed as a metal's, since r²SCAN leaves it no gap.", "The remaining notes are on the crystal's structure and ground state.", "The magnetic order is undecided, since the lowest states are too close to rank with confidence.", "The ground state's Fermi level lies about 0.1 eV below a gap of about 2.7 eV, with 1 hole between them for every 12 atoms."]}, "run_times": {"this_property": ["HSE06 single point with band energies, 2 runs (12 atoms, 80 k-points, spin-polarised): 54 s (bands at 12 k-points) and 59 s (bands at 5 k-points) on 16 vCPUs (Intel Xeon)."]}}